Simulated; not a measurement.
{"formula": "CaCe2S2F4", "space_group": "I4/mmm", "property": "Bader charges", "method": {"name": "r²SCAN, with Bader's analysis of the density", "program": "our DFT code", "known_error": "In our tests on over 100 crystals, our DFT code's and VASP's mean charges of an element differed by 0.01 e in the median, and by about 0.3 e at most, in perchlorates, where our DFT code's match a calculation with all the electrons."}, "notes": ["A Bader charge is not an oxidation state: in a salt it's usually smaller, and in an alloy it also counts how the atoms share the space.", "Our own script averages the atoms' charges, and gives any maximum of the density on a bond between two like atoms of a non-metal or metalloid to those atoms.", "The remaining notes are on the crystal's structure and ground state.", "r²SCAN leaves the 4f electron of trivalent Ce at the Fermi level, which can make an insulator a metal. A partly filled 4f shell has several states in r²SCAN, and a calculation can end in one that is up to 0.1 eV per atom above the lowest.", "Beside the open 4f shell of trivalent Ce, Eu or Yb, the gap in r²SCAN usually opens at the 4f levels, and was 4 to 8 times too narrow in our tests on five oxides.", "r²SCAN can choose the wrong magnetic order, or give one to a crystal that really has none."], "caution": "The crystal's structure or ground state is in some doubt; see the notes after the results.", "values": {"mean_charges_e": {"Ca": 1.7, "Ce": 2.06, "S": -1.24, "F": -0.84}, "mean_basin_volumes_Å3": {"Ca": 11.5, "Ce": 17.9, "S": 25.2, "F": 13.4}}, "structure": {"cell": {"a": 3.951, "c": 19.407}, "sites": [["Ca", "2a", 0, 0, 0], ["Ce", "4e", 0, 0, 0.3478], ["S", "4e", 0, 0, 0.1961], ["F", "8g", 0, 0.5, 0.0681]], "relaxed_in": "r²SCAN", "starting_structure": "a calculated one, made by putting other elements into a structure from the Materials Project or the Crystallography Open Database and relaxing it with the learned potential PET-OMat"}, "ground_state": {"method": "r²SCAN", "program": "our DFT code", "energy_above_hull_meV_per_atom": 0, "magnetic_order": "ferromagnetic", "kind_of_order_is_decided_in_this_method": false}, "notes_on_the_results": {"notes": ["The remaining notes are on the crystal's structure and ground state.", "The magnetic order is undecided, since the lowest states are too close to rank with confidence.", "The gap depends on the order: in r²SCAN and on the same k-points, another state, with opposed spins and no net moment, has a gap that is 0.12 eV wider.", "A distortion to a lower symmetry strains the crystal by up to 0.2%, which is averaged out in the structure that is given."]}, "run_times": {"this_property": ["Our DFT code, r²SCAN single point with Bader charges (9 atoms, 256 k-points, spin-polarised): 2.0 min on 4 vCPUs (Intel Xeon)."]}}